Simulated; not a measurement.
{"formula": "Rh2VSi", "space_group": "I4/mmm", "property": "Bader charges", "method": {"name": "r²SCAN, with Bader's analysis of the density", "program": "our DFT code", "known_error": "In our tests on over 100 crystals, our DFT code's and VASP's mean charges of an element differed by 0.01 e in the median, and by about 0.3 e at most, in perchlorates, where our DFT code's match a calculation with all the electrons."}, "notes": ["A Bader charge is not an oxidation state: in a salt it's usually smaller, and in an alloy it also counts how the atoms share the space.", "Our own script averages the atoms' charges, and gives any maximum of the density on a bond between two like atoms of a non-metal or metalloid to those atoms.", "Electrons between the atoms, as in an electride, count as an atom's unless the density has a maximum there.", "The remaining notes are on the crystal's structure and ground state.", "r²SCAN can give a metal moments that are too large, or that the real one lacks, and can choose the wrong order."], "values": {"mean_charges_e": {"Rh": -0.74, "V": 1.22, "Si": 0.26}, "mean_basin_volumes_Å3": {"Rh": 15.7, "V": 9.0, "Si": 12.1}}, "structure": {"cell": {"a": 3.873, "c": 6.992}, "sites": [["Rh", "4d", 0, 0.5, 0.25], ["V", "2a", 0, 0, 0], ["Si", "2b", 0, 0, 0.5]], "relaxed_in": "r²SCAN", "starting_structure": "a calculated one from the Alexandria database"}, "ground_state": {"method": "r²SCAN", "program": "our DFT code", "energy_above_hull_meV_per_atom": 32, "magnetic_order": "antiferromagnetic"}, "run_times": {"this_property": ["Our DFT code, r²SCAN single point with Bader charges (16 atoms, 1,152 k-points, spin-polarised): 2.8 min on 16 vCPUs (Intel Xeon)."]}}